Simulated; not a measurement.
{"formula": "Ag3InF8", "space_group": "P1", "property": "effective masses", "method": {"name": "r²SCAN without spin–orbit coupling or phonons, as the bare bands' conductivity masses, averaged over each edge's carriers at 300 K", "program": "The DFT code and BoltzTraP2 26.3.1", "known_error": "We have no test on magnets, whose masses depend strongly on the functional."}, "notes": ["A carrier's mass is the harmonic mean over directions.", "The distance to the next band is the least at one k-point, among the states within 0.1 eV of the edge.", "Spin–orbit coupling on its heavy atoms can change the masses markedly.", "The moments are held in their order, which a real crystal may have lost at 300 K. Another order, even of nearly the same energy, can halve or double a heavy mass.", "Values are capped at 50 mₑ. A heavier mass is only rough, and the interpolation's noise can make it far too light.", "The remaining notes are on the crystal's structure and ground state.", "r²SCAN can choose the wrong magnetic order, or give one to a crystal that really has none."], "caution": "Some of these results are doubtful; see the notes after them.", "structure": {"cell": {"a": 5.51, "b": 6.142, "c": 6.743, "alpha": 88.45, "beta": 87.12, "gamma": 63.69}, "sites": [["Ag", "1a", 0, 0, 0], ["Ag", "1a", 0.0008, 0.4886, 0.2507], ["Ag", "1a", 0.4933, 0.9981, 0.4943], ["In", "1a", 0.9852, 0.5216, 0.7461], ["F", "1a", 0.1884, 0.134, 0.7388], ["F", "1a", 0.2015, 0.1057, 0.2588], ["F", "1a", 0.222, 0.5729, 0.9437], ["F", "1a", 0.2361, 0.4817, 0.491], ["F", "1a", 0.7013, 0.551, 0.553], ["F", "1a", 0.7846, 0.9071, 0.7342], ["F", "1a", 0.7941, 0.4547, 0.0036], ["F", "1a", 0.7974, 0.8773, 0.2523]], "relaxed_in": "r²SCAN", "starting_structure": "a calculated one from the Alexandria database"}, "values": {"electron_mass_mₑ": 0.82, "electron_masses_by_direction_mₑ": {"at 11° from [10−1]": 0.43, "at 23° from [101]": 0.81, "normal to the ac plane": 11}, "electron_density_of_states_mass_mₑ": 1.3, "effective_density_of_conduction_states_at_300_K_per_cm3": 3.7e+19, "distance_to_the_next_conduction_band_of_its_spin_eV": 0.41, "hole_mass_mₑ": 2.0, "hole_masses_by_direction_mₑ": {"at 5° from [10−1]": 0.89, "at 17° from [101]": 3.0, "normal to the ac plane": "over 50"}, "hole_density_of_states_mass_mₑ": 3.7, "effective_density_of_valence_states_at_300_K_per_cm3": 1.8e+20, "distance_to_the_next_valence_band_of_its_spin_eV": 0.09}, "ground_state": {"method": "r²SCAN", "program": "dft", "energy_above_hull_meV_per_atom": 78, "magnetic_order": "antiferromagnetic"}, "notes_on_the_results": {"notes": ["Holes: 0.89 mₑ at 5° from [10−1], 3.05 at 17° from [101] and 86 normal to the ac plane, with a harmonic mean of 2.04. Their density-of-states mass, with all bands and valleys, is 3.71 mₑ. At the edge's own wavevector, the next band of its spin lies 0.28 eV lower. Among the states within 0.1 eV of the edge, that vertical distance falls to about 0.09 eV.", "The gap of these bands, 0.17 eV, is well under HSE06's, 0.85, so their edges may be other states than the real ones, or have other shapes.", "The magnetic cell is twice as large as the crystal's primitive cell. That folds the bands, so the next band can be the same one, brought from another wavevector.", "The remaining notes are on the crystal's structure and ground state.", "The crystal's relaxation began in space group C222 with 12 atoms in the primitive cell, and didn't keep that symmetry.", "Without a U, the gap in r²SCAN of a compound with moments on an open d shell can be several times too narrow."]}, "run_times": {"this_property": ["r²SCAN single point with band energies, 5 runs (24 atoms, 288 k-points, spin-polarised): from 2.1 min (bands at 82 k-points) to 4.3 min (bands at 320 k-points) on 16 vCPUs (AMD EPYC), summing to 18 min.", "BoltzTraP2, band interpolation and Boltzmann transport (24 atoms, 10 bands, 598 irreducible k-points): 9 s on 4 vCPUs (AMD EPYC).", "Together these used 4.7 vCPU-hours."]}}